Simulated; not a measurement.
{"formula": "InMoO4", "space_group": "Cmmm", "property": "quasiparticle band gap", "method": {"name": "G₀W₀ from r²SCAN, without phonons or spin–orbit coupling, but for the values that name the coupling", "program": "VASP 6.6.1", "known_error": "We have no test on such magnets, and in our tests on 16 magnetic insulators of 3d metals, G₀W₀ from r²SCAN missed the measured gap, mostly an optical one, by 0.35 eV on average and by 1.1 at worst, and was usually too narrow."}, "notes": ["The d orbitals of Mo are filled as in the ground state, but neither r²SCAN nor G₀W₀ has a U.", "The least direct gap is taken within one spin.", "VASP gives the quasiparticle levels, in the ground state's magnetic order, and our own scripts extrapolate them in k-points and basis and interpolate them between k-points.", "Coordinates of k are in the reciprocal axes of the conventional cell.", "The remaining notes are on the crystal's structure and ground state.", "The gap in r²SCAN+U may be too narrow, but a U on Mo or W can also open a gap in a crystal that is really a metal.", "r²SCAN+U can choose the wrong magnetic order, or give one to a crystal that really has none.", "A U can give moments to a compound with one d electron that really has none, as it does the metal SrVO₃, and VO₂, whose ions really pair."], "caution": "The crystal's structure or ground state is in some doubt; see the notes after the results.", "structure": {"cell": {"a": 6.645, "b": 6.781, "c": 3.209}, "sites": [["In", "2a", 0, 0, 0], ["Mo", "2c", 0.5, 0, 0.5], ["O", "4h", 0.2156, 0, 0.5], ["O", "4i", 0, 0.3165, 0]], "relaxed_in": "r²SCAN+U (U = 2.7 eV on Mo)", "starting_structure": "a calculated one from the Alexandria database"}, "values": {"band_gap_eV": 1.49, "gap_type": "indirect", "valence_top_at": "near k = (0, 1, 0.25)", "conduction_bottom_at": "near k = (0.56, 0, 0.15)", "least_direct_gap_eV": 1.68, "least_direct_gap_at": "near k = (0.74, 0.03, 0.23)", "numerical_error_eV": 0.14, "band_gap_with_spin_orbit_eV": 1.48, "band_gap_in_r²SCAN_eV": 0.65, "distance_between_the_two_spins'_valence_tops_eV": 1.91, "distance_between_the_two_spins'_conduction_bottoms_eV": 0.05, "quasiparticle_weight_at_valence_top": 0.73, "quasiparticle_weight_at_conduction_bottom": 0.73}, "ground_state": {"method": "r²SCAN+U", "program": "our DFT code", "energy_above_hull_meV_per_atom": 8, "band_gap_eV": 1.59, "magnetic_order": "ferromagnetic", "kind_of_order_is_decided_in_this_method": false}, "notes_on_the_results": {"notes": ["Both edges belong to the majority spin.", "The valence top of the majority spin lies 1.91 eV above the other spin's, and the conduction bottom of the majority spin lies 0.05 eV below the other spin's. So either spin may have the conduction bottom, whichever is named here. The two bottoms lie 0.55 eV apart in r²SCAN+U and 0.24 eV apart in r²SCAN.", "By their charge within the atoms' spheres, at the nearest k-points that were calculated, the states at the top are 60% Mo d and 22% O p, and those at the bottom 57% Mo d and 20% O p. In these runs r²SCAN's own gap is 0.65 eV. The electrons' permittivity ε∞, in the RPA on r²SCAN's orbitals, is 5.8 on the finest mesh, and 6.5 on the one before. The quasiparticles' weights Z are 0.73 at the top and 0.73 at the bottom.", "Convergence: meshes of 8 and 16 k-points, with the screening and the empty bands cut off at 100 eV, put the two edge states 1.48 eV apart. Extrapolating the mesh changes that by −0.04 eV, and extrapolating the basis by +0.05 eV. These steps are numerical, and only their sum is G₀W₀'s gap. The basis's effect was found on a coarse mesh, with cutoffs of up to 400 eV, and carried to these states by a fit on their orbitals. The gap's numerical error is about ±0.14 eV, mostly from interpolating between the mesh's k-points. The error of the conduction bottoms' distance is about ±0.07 eV.", "With spin–orbit coupling and the spins along c, the gap is 1.48 eV and the two spins' conduction bottoms lie 0.05 eV apart. The shifts are those of like states in self-consistent r²SCAN+U, at the edges' k-points and others near them in energy. That run has a U of 4 eV, starts from the collinear filling of the d orbitals, and tries no other.", "The remaining notes are on the crystal's structure and ground state.", "The magnetic order is undecided, since the lowest states are too close to rank with confidence.", "The gap depends on the order: in r²SCAN+U and on the same k-points, another state, with opposed spins and no net moment, has a gap that is 0.22 eV wider.", "A U works against bonds between atoms of Mo or W, and favours moments in their place. In this crystal, atoms of Mo or W have moments, and their polyhedra share edges or faces. Not all such neighbours really bond. But if these do, their moments, their couplings and the gap may be false, and a form with shorter bonds may be more stable. An oxide may also seem much more stable than it is: of 36 with such moments, the U lowered the energy above the hull in 28, and by over 100 meV per atom in 11."]}, "run_times": {"this_property": ["Our DFT code, r²SCAN+U single point with band energies (6 atoms, 512 k-points, bands at 3 k-points, spin-polarised): 12 s on 4 vCPUs (AMD EPYC)."]}}